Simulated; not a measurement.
{"formula": "Na2PdH2", "space_group": "I4/mmm", "property": "Seebeck coefficient against doping and temperature", "of": {"carriers": "electrons"}, "method": {"name": "Boltzmann equation at a constant relaxation time, on r²SCAN's bands with spin–orbit coupling", "program": "The DFT code and BoltzTraP2 26.3.1", "known_error": "In our tests on six undoped semimetals at 300 K, it had the wrong sign in four, and missed the measured coefficients by 9 to 177 μV/K. In later tests with the DFT code on ScAs and WSi₂, whose bands overlap by over 1 eV, it had the right signs, and missed their small coefficients by up to 7 μV/K. Our only test on a doped crystal whose bands overlap by over 0.1 eV in r²SCAN was Cu₃SbSe₄, which is really a semiconductor, and there it missed measured coefficients by up to 340 μV/K."}, "notes": ["BoltzTraP2 interpolated the bands from 684 k-points that symmetry leaves distinct, and misses further points near the edges by about 1 meV.", "Each mass is that of one parabolic band with as many electrons and the same conductivity or Seebeck coefficient. Those are of the electrons alone, and count the undoped crystal's own among them.", "The values without an axis are for grains of all orientations side by side.", "While one sign of carrier conducts, the coefficient depends on how the relaxation time changes with energy, and not on its length. The second set of values has scattering in proportion to the density of states, which in doped crystals missed measurements by more, nearly always falling short, and sometimes had the wrong sign. Among undoped semimetals it had the measured sign in CoSi, NbP, NbAs, TaAs and ScAs, but on r²SCAN's bands not in Fe₂VAl.", "Doping only moves the Fermi level in the static crystal's bands, which is crude at 10²¹ per cm³. Phonon drag and polarons are left out, and whether the crystal can be so doped or so heated isn't calculated."], "caution": "Some of these results are doubtful; see the notes after them.", "structure": {"cell": {"a": 3.541, "c": 11.252}, "sites": [["Na", "4e", 0, 0, 0.3602], ["Pd", "2a", 0, 0, 0], ["H", "4e", 0, 0, 0.1498]], "relaxed_in": "r²SCAN", "starting_structure": "a calculated one from the Materials Project"}, "values": {"net_doping_per_cm3": [1e+18, 1e+19, 1e+20, 1e+21], "seebeck_coefficient_microvolt_per_K": {"300 K": [-28, -28, -27, -20], "600 K": [-45, -45, -45, -36], "900 K": [-55, -56, -57, -50]}, "seebeck_coefficient_with_scattering_by_density_of_states_microvolt_per_K": {"300 K": [-15, -15, -18, -25], "600 K": [-29, -30, -35, -40], "900 K": [-40, -41, -45, -49]}, "seebeck_coefficient_by_axis_microvolt_per_K": {"a": {"300 K": [-27, -27, -26, -20], "600 K": [-44, -44, -44, -36], "900 K": [-54, -54, -56, -50]}, "c": {"300 K": [-44, -43, -39, -18], "600 K": [-79, -78, -72, -37], "900 K": [-100, -99, -94, -54]}}, "conductivity_over_relaxation_time_1e18_per_ohm_m_s": {"300 K": [62, 63, 67, 110], "600 K": [64, 64, 68, 120], "900 K": [67, 67, 71, 120]}, "conductivity_over_relaxation_time_by_axis_1e18_per_ohm_m_s": {"a": {"300 K": [90, 91, 97, 160], "600 K": [92, 93, 98, 170], "900 K": [97, 97, 100, 170]}, "c": {"300 K": [6.3, 6.3, 7.0, 13], "600 K": [6.2, 6.2, 6.9, 13], "900 K": [6.3, 6.3, 7.0, 13]}}, "undoped_seebeck_coefficient_microvolt_per_K": {"300 K": -28, "600 K": -45, "900 K": -55}, "undoped_seebeck_coefficient_with_scattering_by_density_of_states_microvolt_per_K": {"300 K": -15, "600 K": -29, "900 K": -40}, "undoped_seebeck_coefficient_by_axis_microvolt_per_K": {"a": {"300 K": -27, "600 K": -44, "900 K": -54}, "c": {"300 K": -44, "600 K": -79, "900 K": -100}}, "undoped_conductivity_over_relaxation_time_1e18_per_ohm_m_s": {"300 K": 62, "600 K": 63, "900 K": 67}, "undoped_conductivity_over_relaxation_time_by_axis_1e18_per_ohm_m_s": {"a": {"300 K": 90, "600 K": 92, "900 K": 97}, "c": {"300 K": 6.3, "600 K": 6.2, "900 K": 6.3}}, "undoped_carriers_of_each_sign_per_cm3": {"300 K": 2.9e+20, "600 K": 3.2e+20, "900 K": 3.6e+20}, "fermi_level_above_the_conduction_band_bottom_eV": {"300 K": [0.17, 0.17, 0.19, 0.37], "600 K": [0.17, 0.17, 0.19, 0.37], "900 K": [0.16, 0.16, 0.18, 0.37]}, "conductivity_mass_in_electron_masses": {"300 K": [0.2, 0.2, 0.2, 0.25], "600 K": [0.21, 0.21, 0.21, 0.26], "900 K": [0.22, 0.22, 0.23, 0.27]}, "seebeck_mass_in_electron_masses": {"300 K": [0.91, 0.91, 0.91, 0.72], "600 K": [0.87, 0.87, 0.86, 0.72], "900 K": [0.83, 0.83, 0.83, 0.73]}, "highest_power_factor_over_relaxation_time_1e10_W_per_m_K2_s": {"300 K": 4.8, "600 K": 15, "900 K": 30}, "doping_at_that_power_factor_per_cm3": {"300 K": 5e+19, "600 K": 5e+20, "900 K": 8e+20}, "seebeck_coefficient_at_that_power_factor_microvolt_per_K": {"300 K": -27, "600 K": -41, "900 K": -53}, "overlap_of_these_bands_eV": 0.33}, "ground_state": {"method": "r²SCAN", "program": "dft", "energy_above_hull_meV_per_atom": 0, "magnetic_order": "none"}, "notes_on_the_results": {"notes": ["The undoped crystal's own electrons and holes change the coefficient by 10 μV/K or more up to 10²⁰ per cm³ at 300 K, up to 10²⁰ at 600 K and up to 10²¹ at 900 K, and the second set's often at heavier doping and lower temperature too. Those values hang on the overlap, and on giving electrons and holes the same relaxation time. r²SCAN can close a real gap. HSE06 gives these bands no gap.", "The bands have an overlap of 0.33 eV, against an overlap of 0.32 eV without spin–orbit coupling. A narrow gap or an overlap can change much with the method, and these results with it.", "Within 0.3 eV of their bottom, the conduction bands have minima at a point near k = (0.53, 0, 0.01) (4 valleys). Here k is in the reciprocal axes of the conventional cell. Valleys with a barrier of under 15 meV between them count as one.", "If the real crystal has a gap, even HSE06 may leave it too narrow or closed, since the structure was relaxed without one, which can move the bonds that set it.", "The undoped values hang on the overlap, and the coefficient above all on the assumption that electrons and holes have the same relaxation time.", "The highest power factor is sought among the dopings of 10¹⁷ to 10²¹ per cm³ that give the coefficient the carriers' own sign, and leave the Fermi level within 0.5 eV of the overlap. At 300, 600 and 900 K its coefficient is under 100 μV/K in size, so the carriers' own conduction of heat would leave a poor thermoelectric."]}, "run_times": {"this_property": ["r²SCAN+SOC single point with band energies, 4 runs (5 atoms, 800 k-points): from 7 s (bands at 142 k-points) to 10 s (bands at 262 k-points) on 16 vCPUs (AMD EPYC), summing to 34 s.", "BoltzTraP2, band interpolation and Boltzmann transport (5 atoms, 2 bands, 684 irreducible k-points): 38 s on 4 vCPUs (AMD EPYC).", "BoltzTraP2, band interpolation and search for valleys (5 atoms, 2 bands, 684 irreducible k-points): 30 s on 4 vCPUs (AMD EPYC).", "Together these used 14 vCPU-minutes."]}}